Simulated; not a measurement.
{"material": "amorphous Si₇₀Al₃₀ oxynitride with 63% N", "family": "silicate glasses and oxynitrides", "design": {"base": "Si", "second": "Al", "second_percent": 30, "third": null, "third_percent": 0, "fourth": null, "fourth_percent": 0, "nitrogen": 63}, "nominal_atomic_percent": {"Al": 12.46, "N": 36.82, "O": 21.63, "Si": 29.08}, "method": "One cell of this glass, which learned potentials quenched from the melt and DFT then relaxed. One cell's values scatter about the glass's. Springs kept the hot anions from pairing. So fast a quench leaves more disorder than a real glass has, and the composition may really crystallise or unmix. VASP then calculated the cells in r²SCAN+rVV10 at one k-point, without spin. A cell counts as relaxed if no force is over 0.15 eV/Å. A learned potential proposes how the ions follow a strain or a field, and directions in which it slides are pinned. That can leave one cell's modulus a fifth too high. The moduli are Voigt's averages, an upper bound. Neighbours are counted within 1.32 times the cation's usual distance to its three nearest anions, and their means are over the cations. The mean bond length averages each kind of bond's median. The formation energy is from the elements' crystals and molecules, whose runs had their own cutoff and k-meshes, with no correction. The electrons' responses are plain r²SCAN's. The spectrum is of independent electrons on a finer mesh, with the empty bands raised by HSE06's shift. Tauc's line is fitted where α is 30,000 to 200,000 per cm, and no gap is given where it ends well below the cells' lowest transitions. The index is at 633 nm, from ε∞ in a finite field, with that spectrum's dispersion.", "check_against_measurements": {"summary": "Against measurements on dense films and bulk glasses of oxides and oxynitrides, this method's mean error, and its root-mean-square error in a change, were: density 1% low and 5% (45 cases); Young's modulus 18% low and 21% (29 cases); index 1% high and 3% (34 cases); dielectric constant κ 3% low and 37% (76 cases); Tauc gap 13% low and 23% (31 cases, and 1 with no value). Over amorphous materials of all sorts, they were 1% high and 2% for 50 bond lengths, and 1% high and 13% for 53 coordination numbers. No formation energy or thermal conductivity was compared.", "properties": {"density": {"bar": "met", "least_change_taken_as_resolved": "12%"}, "Young's modulus": {"bar": "missed, with an error in a change of 21% (23% among films), against a bar of 11% and 64% for predicting no change", "least_change_taken_as_resolved": "26%"}, "refractive index": {"bar": "missed, with an error in a change of 4.1% among films, against a bar of 3.5% and 19% for predicting no change", "least_change_taken_as_resolved": "7%"}, "dielectric constant κ": {"bar": "missed, with an error in a change of 37% (45% among films), against a bar of 15% and 90% for predicting no change", "least_change_taken_as_resolved": "45%"}, "Tauc gap": {"bar": "missed, with an error in a change of 23%, against a bar of 9% and 39% for predicting no change", "least_change_taken_as_resolved": "26%"}, "mean bond length": {"bar": "missed, with an error in a change of 2.7% among films, against a bar of 2% and 22% for predicting no change", "least_change_taken_as_resolved": "4%"}, "mean coordination number": {"bar": "missed, with an error in a change of 13% (15% among films), against a bar of 10% and 69% for predicting no change", "least_change_taken_as_resolved": "17%"}}}, "atoms_in_the_cell": {"Al": 12, "N": 36, "O": 22, "Si": 29}, "density_g_per_cm3": 2.795, "youngs_modulus_gpa": 168.96, "mean_coordination": 3.951, "mean_bond_length_angstrom": 1.742, "formation_energy_ev_per_atom": -1.765, "bulk_modulus_gpa": 107.146, "shear_modulus_gpa": 68.284, "failures": [], "structure_from_the_learned_potential": {"cubic_cell_side_angstrom": 10.605, "positions_angstrom": {"Al": [[2.622, 2.062, 1.335], [3.165, 7.095, 4.74], [7.259, 4.258, 6.578], [1.347, 4.87, 0.1], [3.24, 10.429, 4.955], [6.211, 10.094, 4.016], [3.818, 6.435, 9.114], [9.713, 2.901, 4.409], [9.542, 0.072, 2.921], [4.46, 3.679, 10.206], [1.74, 4.309, 3.134], [8.25, 0.265, 9.699]], "N": [[7.47, 5.744, 7.861], [4.169, 10.006, 10.479], [7.953, 0.322, 7.84], [2.323, 9.929, 2.073], [9.356, 9.385, 9.438], [6.667, 2.403, 6.565], [5.192, 2.091, 9.434], [5.09, 5.186, 9.345], [6.05, 5.583, 3.174], [5.388, 9.41, 2.405], [3.31, 8.064, 8.462], [1.435, 2.393, 8.05], [9.476, 1.955, 2.875], [4.081, 2.271, 6.77], [9.636, 1.562, 5.693], [10.269, 9.863, 1.391], [2.644, 3.431, 10.56], [9.073, 2.904, 7.91], [1.92, 0.845, 5.72], [2.144, 6.155, 9.769], [0.047, 3.716, 9.711], [8.954, 6.348, 2.822], [8.736, 1.838, 0.083], [1.423, 1.189, 0.249], [2.672, 8.794, 4.494], [7.049, 5.985, 0.484], [0.154, 10.044, 4.138], [6.746, 0.019, 0.159], [5.172, 3.895, 1.5], [4.983, 3.073, 3.9], [4.373, 1.264, 1.449], [7.911, 8.452, 1.046], [1.635, 9.149, 10.032], [0.838, 5.117, 1.829], [4.866, 0.583, 4.645], [9.915, 7.056, 0.574]], "O": [[5.837, 4.909, 5.788], [0.037, 10.028, 7.013], [2.14, 6.056, 5.674], [5.43, 0.104, 7.592], [0.462, 7.653, 8.148], [0.303, 4.77, 7.081], [7.006, 9.771, 5.528], [7.736, 10.165, 2.951], [7.531, 3.946, 9.715], [7.993, 3.936, 1.818], [0.607, 4.108, 4.563], [6.849, 1.8, 2.251], [10.166, 6.411, 5.188], [8.958, 8.073, 6.987], [4.874, 7.226, 5.025], [2.923, 0.268, 8.228], [0.909, 7.625, 2.876], [2.423, 2.79, 2.846], [6.533, 8.332, 7.604], [3.276, 5.364, 3.462], [8.518, 4.364, 5.016], [7.524, 6.775, 5.288]], "Si": [[5.993, 6.144, 4.793], [5.396, 1.75, 7.777], [8.414, 1.639, 6.907], [1.19, 10.184, 0.711], [3.992, 10.037, 1.617], [0.012, 6.539, 2.065], [0.11, 3.459, 7.949], [0.718, 5.389, 5.674], [5.249, 0.738, 10.484], [6.781, 5.363, 9.425], [6.668, 4.859, 1.7], [1.412, 9.106, 3.402], [1.437, 2.452, 9.777], [5.349, 2.313, 2.386], [8.3, 6.86, 1.249], [6.769, 9.904, 7.11], [7.622, 7.238, 7.112], [6.87, 9.648, 1.547], [10.006, 8.877, 7.954], [5.054, 2.128, 5.328], [8.345, 2.33, 1.707], [0.269, 0.273, 5.63], [8.927, 3.128, 9.651], [8.815, 5.956, 4.452], [2.562, 1.449, 7.155], [4.644, 4.562, 3.118], [9.495, 8.746, 0.38], [1.71, 7.656, 9.167], [3.128, 9.587, 9.216]]}}, "structure_relaxed_by_dft": {"cubic_cell_side_angstrom": 10.582, "positions_angstrom": {"Al": [[2.616, 2.059, 1.336], [3.172, 7.086, 4.739], [7.239, 4.249, 6.564], [1.342, 4.864, 0.105], [3.238, 10.416, 4.94], [6.191, 10.05, 4.004], [3.806, 6.416, 9.041], [9.693, 2.893, 4.398], [9.518, 0.061, 2.919], [4.445, 3.684, 10.184], [1.748, 4.291, 3.145], [8.228, 0.264, 9.672]], "N": [[7.479, 5.728, 7.841], [4.146, 9.995, 10.455], [7.932, 0.32, 7.817], [2.313, 9.892, 2.071], [9.339, 9.366, 9.415], [6.644, 2.393, 6.536], [5.178, 2.099, 9.42], [5.076, 5.177, 9.3], [6.045, 5.594, 3.164], [5.371, 9.377, 2.397], [3.298, 8.051, 8.424], [1.421, 2.392, 8.036], [9.461, 1.941, 2.871], [4.069, 2.268, 6.751], [9.619, 1.557, 5.684], [10.249, 9.837, 1.391], [2.637, 3.424, 10.542], [9.042, 2.898, 7.893], [1.915, 0.854, 5.7], [2.148, 6.129, 9.733], [0.035, 3.711, 9.697], [8.94, 6.329, 2.813], [8.713, 1.827, 0.083], [1.416, 1.188, 0.256], [2.667, 8.78, 4.495], [7.038, 5.974, 0.472], [0.145, 10.005, 4.137], [6.728, 0.011, 0.149], [5.158, 3.89, 1.498], [4.994, 3.08, 3.897], [4.357, 1.254, 1.453], [7.896, 8.427, 1.034], [1.632, 9.128, 10.008], [0.843, 5.09, 1.835], [4.859, 0.591, 4.61], [9.91, 7.038, 0.569]], "O": [[5.822, 4.915, 5.775], [0.055, 10.013, 7.009], [2.149, 6.05, 5.678], [5.413, 0.103, 7.598], [0.45, 7.621, 8.13], [0.299, 4.772, 7.079], [6.979, 9.739, 5.518], [7.721, 10.133, 2.94], [7.497, 3.925, 9.69], [7.985, 3.935, 1.814], [0.607, 4.105, 4.564], [6.835, 1.797, 2.238], [10.145, 6.408, 5.183], [8.932, 8.076, 6.955], [4.878, 7.245, 5.017], [2.911, 0.285, 8.217], [0.917, 7.59, 2.882], [2.422, 2.766, 2.858], [6.512, 8.308, 7.601], [3.271, 5.364, 3.465], [8.502, 4.352, 5.007], [7.518, 6.77, 5.276]], "Si": [[5.986, 6.152, 4.781], [5.376, 1.752, 7.766], [8.39, 1.635, 6.885], [1.187, 10.16, 0.709], [3.976, 10.008, 1.616], [0.018, 6.512, 2.064], [0.098, 3.454, 7.935], [0.721, 5.39, 5.674], [5.239, 0.738, 10.459], [6.766, 5.355, 9.399], [6.656, 4.854, 1.693], [1.407, 9.076, 3.404], [1.427, 2.448, 9.763], [5.335, 2.298, 2.395], [8.291, 6.84, 1.237], [6.747, 9.878, 7.1], [7.609, 7.224, 7.096], [6.85, 9.613, 1.533], [9.986, 8.857, 7.933], [5.056, 2.128, 5.318], [8.333, 2.327, 1.706], [0.272, 0.269, 5.619], [8.899, 3.119, 9.635], [8.8, 5.944, 4.44], [2.549, 1.459, 7.137], [4.643, 4.56, 3.117], [9.481, 8.727, 0.374], [1.703, 7.636, 9.145], [3.121, 9.568, 9.183]]}}, "run_times": ["melt and quench on the learned potential PET-MAD-S 1.6 (with VASP's single points, to correct its pressure), 6 runs (96 to 101 atoms): 5,559 to 7,226 s each on 4 vCPUs (AMD EPYC).", "r²SCAN+rVV10 relaxation in VASP, 6 runs (96 to 101 atoms): 154 to 391 s each on 16 vCPUs (AMD EPYC, Intel Xeon).", "r²SCAN response to a field in VASP, 4 runs (96 to 101 atoms): 710 to 802 s each on 16 vCPUs (AMD EPYC).", "r²SCAN+rVV10 force constants in VASP, 4 runs (96 to 101 atoms): 309 to 562 s each on 16 vCPUs (AMD EPYC, Intel Xeon).", "r²SCAN+rVV10 elastic constants in VASP, 6 runs (96 to 101 atoms): 571 to 752 s each on 16 vCPUs (AMD EPYC).", "HSE06 levels in VASP, 4 runs (96 to 101 atoms): 97 to 190 s each on 16 vCPUs (AMD EPYC).", "r²SCAN optical spectrum in VASP, 4 runs (96 to 101 atoms): 272 to 697 s each on 16 vCPUs (AMD EPYC, Intel Xeon)."]}